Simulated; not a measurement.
{"formula": "La8AgZn2", "space_group": "C2/m", "property": "orbital make-up of the electronic states", "method": {"name": "r²SCAN, with Löwdin's projections of the states", "program": "our DFT code", "known_error": "In our tests on 61 crystals, our DFT code and VASP agreed within 0.05 eV on a centre and 1 point on a share nine times in ten, but another choice of orbitals often changes a share by 10 to 60% of itself, and typically moves a centre by 0.1 eV, or by 0.3 for an early metal's d and 0.7 for a metal's p."}, "notes": ["Our DFT code projects the states on free atoms' orbitals, made orthogonal by Löwdin's method, and our own script averages over energy, so counts and shares are approximate.", "A shell's centre is the mean energy of the middle 80% of its filled states, over all its element's atoms, and its marks are the means around their 10% and 90% points. Its count includes its share of the bonds, so a formally empty shell has one too.", "In our tests against measurement (in arXiv:1505.05245 and arXiv:2007.11150), r²SCAN put the d states of Zn and Cd 1.6 to 3.2 eV too high.", "Energies are from the Fermi level, and states are counted down to −12 eV, or −17 for La 5d and Zn 3d. A shell may have gaps between its marks, so its centre is a mean and needn't be a level. Weight in a distant band can pull a mark far out, and the centre too.", "Densities of states are of both spins, and are converged to about 5%, except beside narrow peaks and in dips. Those at the Fermi level are averaged over about 0.1 eV, so beside a steep edge they take in its tail.", "The rest of the states lies in shells that aren't named, such as most elements' outer s, or in no orbital, as between the atoms. Most metals' empty p shells aren't projected on, so their neighbours' counts and shares take in part of that weight.", "The d shell of La is wide enough to take in part of the neighbours' states, so its weight in the filled states and at the Fermi level can be too high.", "The f shell of La is empty in the free atom, so its count is mixed in from other states, and its weight in the filled states and at the Fermi level depends much on the projection."], "values": {"filled_shells": {"La 5d": {"electrons_per_atom": 2.4, "centre_eV": -1.06, "lower_mark_eV": -3.2, "upper_mark_eV": -0.2}, "La 4f": {"electrons_per_atom": 0.1, "centre_eV": -0.72, "lower_mark_eV": -3.1, "upper_mark_eV": -0.1}, "Ag 4d": {"electrons_per_atom": 9.7, "centre_eV": -5.21, "lower_mark_eV": -5.3, "upper_mark_eV": -5.2}, "Zn 3d": {"electrons_per_atom": 9.9, "centre_eV": -7.06, "lower_mark_eV": -7.1, "upper_mark_eV": -7.0}}, "states_at_the_fermi_level_per_eV_per_atom": 0.87, "mean_states_per_eV_per_atom_in_ranges_from_the_fermi_level": {"−1.5 to 0 eV": 1.1, "−0.3 to 0 eV": 1.18, "0 to 0.3 eV": 0.91, "0 to 1.5 eV": 1.48}, "shares_at_the_fermi_level_percent": {"La 5d": 77, "La 4f": 8, "Ag 4d": 1, "the rest": 14}, "states_at_the_fermi_level_per_eV_per_atom_of_its_element": {"La 5d": 0.92, "La 4f": 0.098, "Ag 4d": 0.057, "Zn 3d": 0.017}}, "structure": {"cell": {"a": 18.869, "b": 5.348, "c": 7.016, "beta": 102}, "sites": [["La", "4i", 0.0897, 0, 0.4521], ["La", "4i", 0.1645, 0, 0.9555], ["La", "4i", 0.3016, 0, 0.6891], ["La", "4i", 0.4708, 0, 0.2313], ["Ag", "2a", 0, 0, 0], ["Zn", "4i", 0.3071, 0, 0.2616]], "relaxed_in": "r²SCAN", "starting_structure": "a calculated one from the Alexandria database"}, "ground_state": {"method": "r²SCAN", "program": "our DFT code", "energy_above_hull_meV_per_atom": 19, "magnetic_order": "none"}, "notes_on_the_results": {"notes": ["Within 1.5 eV of the Fermi level the density of states, per eV and atom and averaged over about 0.1 eV, is highest (2.45) at the upper end of that range. Within 1.5 eV of the Fermi level it is lowest (0.81) at −1.40 eV."]}, "run_times": {"this_property": ["Our DFT code, r²SCAN single point with density of states (11 atoms, 245 k-points, 1,690-point k-mesh for the density of states): 1.8 min on 16 vCPUs (AMD EPYC)."]}}